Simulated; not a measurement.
{"formula": "Sr2CdTeO6", "space_group": "P2_1/c", "property": "Seebeck coefficient against doping and temperature", "of": {"carriers": "electrons"}, "method": {"name": "Boltzmann equation at a constant relaxation time, on HSE06's bands with spin–orbit coupling, as our own script fitted them to its levels and r²SCAN's", "program": "The DFT code and BoltzTraP2 26.3.1", "known_error": "In our only tests with gaps over 1 eV in r²SCAN, on three oxides and TiCoSb, whose gaps reach 2.2 eV, it fell short of all 14 measured coefficients, typically by a third."}, "notes": ["BoltzTraP2 interpolated the bands from 214 k-points that symmetry leaves distinct, and misses further points near the edges by about 1 meV.", "Each mass is that of one parabolic band with as many electrons and the same conductivity or Seebeck coefficient.", "The values without an axis are for grains of all orientations side by side. In so low a symmetry the axes are the conductivity's principal ones, which are found anew at each doping and temperature.", "While one sign of carrier conducts, the coefficient depends on how the relaxation time changes with energy, and not on its length. The second set of values has scattering in proportion to the density of states, which in doped crystals missed measurements by more, nearly always falling short, and sometimes had the wrong sign.", "The highest power factor is sought among the dopings of 10¹⁷ to 10²¹ per cm³ that give the coefficient the carriers' own sign, and leave the Fermi level within 0.5 eV of the gap.", "Doping only moves the Fermi level in the static crystal's bands, which is crude at 10²¹ per cm³. Phonon drag and polarons are left out, and whether the crystal can be so doped or so heated isn't calculated.", "The remaining notes are on the crystal's structure and ground state.", "The gap in r²SCAN is typically 20 to 30% too narrow, by our tests."], "caution": "Some of these results are doubtful; see the notes after them.", "structure": {"cell": {"a": 5.77, "b": 5.847, "c": 10.006, "beta": 125.3}, "sites": [["Sr", "4e", 0.2409, 0.0397, 0.7494], ["Cd", "2a", 0, 0, 0], ["Te", "2d", 0.5, 0, 0.5], ["O", "4e", 0.1927, 0.1903, 0.4613], ["O", "4e", 0.2685, 0.7318, 0.4544], ["O", "4e", 0.351, 0.0253, 0.2711]], "relaxed_in": "r²SCAN", "starting_structure": "a calculated one from the Open Quantum Materials Database"}, "values": {"net_doping_per_cm3": [1e+18, 1e+19, 1e+20, 1e+21], "seebeck_coefficient_microvolt_per_K": {"300 K": [-371, -184, -55, null], "600 K": [-461, -267, -102, null], "900 K": [-515, -319, -140, null]}, "seebeck_coefficient_with_scattering_by_density_of_states_microvolt_per_K": {"300 K": [-323, -143, -35, null], "600 K": [-413, -221, -69, null], "900 K": [-465, -270, -100, null]}, "seebeck_coefficient_by_axis_microvolt_per_K": {"best conducting": {"300 K": [-371, -183, -54, null], "600 K": [-461, -267, -102, null], "900 K": [-514, -318, -140, null]}, "second": {"300 K": [-371, -184, -55, null], "600 K": [-461, -267, -102, null], "900 K": [-515, -318, -140, null]}, "third": {"300 K": [-371, -184, -55, null], "600 K": [-462, -267, -102, null], "900 K": [-515, -319, -141, null]}}, "conductivity_over_relaxation_time_1e18_per_ohm_m_s": {"300 K": [0.072, 0.72, 6.8, null], "600 K": [0.07, 0.7, 6.7, null], "900 K": [0.068, 0.68, 6.6, null]}, "conductivity_over_relaxation_time_by_axis_1e18_per_ohm_m_s": {"best conducting": {"300 K": [0.078, 0.78, 7.4, null], "600 K": [0.076, 0.76, 7.3, null], "900 K": [0.074, 0.74, 7.2, null]}, "second": {"300 K": [0.071, 0.7, 6.7, null], "600 K": [0.069, 0.69, 6.6, null], "900 K": [0.067, 0.67, 6.5, null]}, "third": {"300 K": [0.067, 0.66, 6.3, null], "600 K": [0.065, 0.65, 6.3, null], "900 K": [0.064, 0.63, 6.2, null]}}, "fermi_level_above_the_conduction_band_bottom_eV": {"300 K": [-0.04, 0.03, 0.19, null], "600 K": [-0.15, -0.02, 0.18, null], "900 K": [-0.27, -0.08, 0.16, null]}, "conductivity_mass_in_electron_masses": {"300 K": [0.39, 0.39, 0.41, null], "600 K": [0.4, 0.4, 0.42, null], "900 K": [0.41, 0.41, 0.43, null]}, "seebeck_mass_in_electron_masses": {"300 K": [0.39, 0.39, 0.4, null], "600 K": [0.39, 0.39, 0.4, null], "900 K": [0.39, 0.39, 0.4, null]}, "highest_power_factor_over_relaxation_time_1e10_W_per_m_K2_s": {"300 K": 2.6, "600 K": 7.2, "900 K": 13}, "doping_at_that_power_factor_per_cm3": {"300 K": 2e+19, "600 K": 6e+19, "900 K": 1e+20}, "seebeck_coefficient_at_that_power_factor_microvolt_per_K": {"300 K": -130, "600 K": -132, "900 K": -135}, "gap_of_these_bands_eV": 3.53}, "ground_state": {"method": "r²SCAN", "program": "dft", "energy_above_hull_meV_per_atom": 0, "magnetic_order": "none"}, "notes_on_the_results": {"notes": ["The bands are r²SCAN's, corrected by a fit to HSE06's own levels at 38 k-points. Near the edges the fit misses a point that is left out of it by about 8 meV, on average.", "The bands have a gap of 3.53 eV, against a gap of 2.55 eV in r²SCAN with spin–orbit coupling.", "Within 0.3 eV of their bottom, the conduction bands have minima at Γ (one valley). Near the valence band's top the fit misses one of HSE06's own levels by 31 meV.", "A null Seebeck coefficient at one doping is where the Fermi level would lie over 0.5 eV beyond the gap, which wasn't calculated."]}, "run_times": {"this_property": ["r²SCAN+SOC single point with band energies, 6 runs (20 atoms, 36 k-points): from 16 s (bands at 8 k-points) to 84 s (bands at 68 k-points) on 16 vCPUs (Intel Xeon), summing to 4.8 min.", "Gaussian-process model of a hybrid's correction to the bands, 3 runs: 1 to 2 s each on 4 vCPUs (AMD EPYC), summing to 5 s.", "HSE06+SOC single point with band energies, 4 runs (20 atoms, 18 k-points, light settings): from 91 s (bands at 6 k-points) to 2.0 min (bands at 9 k-points) on 32 vCPUs (Intel Xeon), summing to 7.0 min.", "BoltzTraP2, band interpolation and Boltzmann transport (20 atoms, 19 bands, 214 irreducible k-points): 5 s on 4 vCPUs (AMD EPYC).", "BoltzTraP2, band interpolation and search for valleys (20 atoms, 19 bands, 214 irreducible k-points): 2 s on 4 vCPUs (AMD EPYC).", "Together these used 5.0 vCPU-hours."]}}